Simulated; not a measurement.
{"formula": "KCaPuCl6", "space_group": "P-31c", "property": "Bader charges", "method": {"name": "r²SCAN+U (U = 1 eV on Pu), with Bader's analysis of the density", "program": "our DFT code", "known_error": "In our tests on over 100 crystals, our DFT code's and VASP's mean charges of an element differed by 0.01 e in the median, and by about 0.3 e at most, in perchlorates, where our DFT code's match a calculation with all the electrons."}, "notes": ["A Bader charge is not an oxidation state: in a salt it's usually smaller, and in an alloy it also counts how the atoms share the space.", "Our own script averages the atoms' charges, and gives any maximum of the density on a bond between two like atoms of a non-metal or metalloid to those atoms.", "The values leave out spin–orbit coupling.", "The remaining notes are on the crystal's structure and ground state.", "With spin–orbit coupling a gap in r²SCAN+U is usually too narrow, so it needn't be nearer the real one than the gap without.", "r²SCAN+U can choose the wrong magnetic order, or give one to a crystal that really has none."], "caution": "The crystal's structure or ground state is in some doubt; see the notes after the results.", "values": {"mean_charges_e": {"K": 0.89, "Ca": 1.6, "Pu": 2.07, "Cl": -0.76}, "mean_basin_volumes_Å3": {"K": 22.7, "Ca": 13.2, "Pu": 20.6, "Cl": 37.5}}, "structure": {"cell": {"a": 7.181, "c": 13.139}, "sites": [["K", "2b", 0, 0, 0], ["Ca", "2c", "1/3", "2/3", 0.25], ["Pu", "2d", "2/3", "1/3", 0.25], ["Cl", "12i", 0, 0.3643, 0.6356]], "relaxed_in": "r²SCAN+U (U = 1 eV on Pu)", "starting_structure": "a calculated one from the Alexandria database"}, "ground_state": {"method": "r²SCAN+U", "program": "our DFT code", "energy_above_hull_meV_per_atom": 21, "magnetic_order": "ferromagnetic", "kind_of_order_is_decided_in_this_method": false}, "notes_on_the_results": {"notes": ["The basins leave out 4% of the cell, where the density is under 0.001 electrons per bohr³.", "The remaining notes are on the crystal's structure and ground state.", "The ground state's moments on plutonium are the spins alone, without the orbital moments that spin–orbit coupling brings. The real moments on plutonium, and their order, may be quite different, or they may vanish.", "The magnetic order is undecided, since the lowest states are too close to rank with confidence. The spins lie 7.2 Å or more apart and hardly couple, so they would be paramagnetic at all but the lowest temperatures.", "An order of the f orbitals strains the crystal by up to 0.3% and shifts atoms by up to 0.02 Å, which is averaged out in the structure that is given."]}, "run_times": {"this_property": ["Our DFT code, r²SCAN+U single point with Bader charges (18 atoms, 60 k-points, spin-polarised): 86 s on 16 vCPUs (Intel Xeon)."]}}